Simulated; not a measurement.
{"formula": "Y3PdPt2In3", "space_group": "P-62m", "property": "surface energy and work function", "of": {"face": "(1 0 -1 0)", "termination": "half a plane of YPdIn, with In at 1.71 Å beneath it as cut"}, "method": {"name": "r²SCAN on a slab", "program": "dft", "known_error": "In our r²SCAN tests, work functions were 0.2 eV too low on average and up to 0.7 (37 faces of 16 crystals), and five elements' mean surface energies within 21% of measurement; compounds' are untested."}, "notes": ["The surface stress is rough: in our test on one face of a metal, it went from 0.8 to 1.9 N/m with the mesh and the thickness.", "The cut leaves half of one plane on each side, and a face that ends in a whole plane can have very different values.", "The slab is bare and stoichiometric. A learned potential (PET-OMat) chose its cut and starting positions, from which r²SCAN relaxed it. A reconstruction may have been missed, and no other thickness was tried.", "The values leave out spin–orbit coupling."], "values": {"surface_energy_J_per_m2": 1.35, "work_function_eV": 3.84, "tensile_surface_stress_averaged_over_directions_N_per_m": 0.9, "outer_atoms_move_out_from_slab_middle_A": {"Y": -0.34, "Pd": -0.23, "In": 0.13}}, "structure": {"cell": {"a": 7.677, "c": 3.817}, "sites": [["Y", "3f", 0.4107, 0, 0], ["Pd", "1a", 0, 0, 0], ["Pt", "2d", "1/3", "2/3", 0.5], ["In", "3g", 0.7422, 0, 0.5]], "relaxed_in": "r²SCAN", "starting_structure": "a calculated one from the Open Quantum Materials Database", "slab": {"atoms": 36, "thickness_A": 13.3, "surface_cell": {"a": 3.82, "b": 15.35, "gamma": 90.0}}}, "ground_state": {"method": "r²SCAN", "program": "dft", "energy_above_hull_meV_per_atom": 0, "magnetic_order": "none"}, "notes_on_the_results": {"notes": ["The cut breaks 13.7 Y–In (3.36 Å), 6.8 Pd–In (2.75 Å), 6.8 Y–Pd (3.15 Å), 6.8 Y–Pt (3.00 Å) and 3.4 Pt–In (2.89 Å) bonds per nm², for the two new faces together.", "Another cut of this face gives 1.35 J/m², as the mean of its two sides.", "Another cut of this face gives 1.37 J/m², as the mean of its two sides."]}, "run_times": {"this_property": ["The learned potential PET-OMat, first guess at the structure, which DFT may not use (9 atoms): 10 s on 4 vCPUs (AMD EPYC).", "The learned potential PET-OMat, screening and relaxations of candidate slabs, 3 runs (at most 112 atoms): from 41 s (1 face) to 3.8 min (9 faces) on 16 vCPUs (AMD EPYC), summing to 5.8 min.", "r²SCAN relaxation in a fixed cell, 6 runs (cell with vacuum): from 63 s (18 atoms, 50 k-points, 6 steps) to 6.3 min (54 atoms, 20 k-points, 5 steps) on 16 vCPUs, summing to 14 min.", "r²SCAN single point, 8 runs: from 42 s (18 atoms, 120 k-points, cell with vacuum) to 3.1 min (54 atoms, 45 k-points, cell with vacuum) on 16 vCPUs (Intel Xeon), summing to 13 min.", "r²SCAN single point, 3 runs (9 atoms): from 1.9 min (1,200 k-points) to 2.5 min (1,275 k-points) on 4 vCPUs (Intel Xeon), summing to 6.7 min.", "Together these used 9.2 vCPU-hours.", "These runs were for 6 cuts of its faces together."]}}